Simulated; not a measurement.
{"formula": "Yb5CuSn3", "space_group": "P6_3/mcm", "property": "a calculation that gave no result", "of": {"calculation": "a calculation of field gradients", "settings": {"element": "Cu", "spin_orbit": false}}, "method": {"name": "a calculation of field gradients, for the crystal as relaxed in r²SCAN", "program": "dft"}, "notes": ["The remaining notes are on the crystal's structure and ground state.", "r²SCAN binds trivalent Yb too weakly, by about 0.6 eV for each Yb atom beyond its usual error, and divalent YbCl₂ by 0.4, in our tests against measurement. It also puts Yb's filled 4f levels too high, which narrows the gap of a compound of divalent Yb or closes it."], "caution": "The crystal's structure or ground state is in some doubt; see the notes after the results.", "structure": {"cell": {"a": 9.136, "c": 6.646}, "sites": [["Yb", "4d", "1/3", "2/3", 0], ["Yb", "6g", 0.2568, 0, 0.25], ["Cu", "2b", 0, 0, 0], ["Sn", "6g", 0.606, 0, 0.25]], "relaxed_in": "r²SCAN", "starting_structure": "a calculated one from the Materials Project"}, "ground_state": {"method": "r²SCAN", "program": "dft", "energy_above_hull_meV_per_atom": 43, "magnetic_order": "antiferromagnetic", "kind_of_order_is_decided_in_this_method": false}, "notes_on_the_results": {"notes": ["It was stopped before it finished.", "The remaining notes are on the crystal's structure and ground state.", "The magnetic order is undecided, since the lowest states are too close to rank with confidence. DFT often gives a metal weak moments that the real one lacks, so this one's may not be real.", "Spin–orbit coupling takes the ground state's density of states at the Fermi level from 2.16 to 4.37 per eV per atom. So large a change may come from a sharp peak, and is then unreliable.", "Spin–orbit coupling takes the ground state's largest spin moment from 0.26 to 0.18 μB."]}, "run_times": {"this_calculation": ["r²SCAN single point with electric field gradients, with its SCF unconverged, 2 runs (36 atoms, 72 k-points, spin-polarised): 44 to 98 min each on 16 vCPUs (Intel Xeon).", "r²SCAN single point with electric field gradients, with its SCF unconverged, 2 runs (36 atoms, 144 k-points, spin-polarised): 57 min to 1.7 h each on 32 vCPUs (Intel Xeon).", "r²SCAN single point with electric field gradients, out of memory (36 atoms, 144 k-points, spin-polarised): 3 s on 32 vCPUs (Intel Xeon).", "Together these used 124 vCPU-hours."]}}